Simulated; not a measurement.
{"formula": "Sr3GeSe4", "space_group": "Pmn2_1", "property": "orbital make-up of the electronic states", "method": {"name": "r²SCAN+rVV10, with Löwdin's projections of the states", "program": "our DFT code", "known_error": "In our tests on 61 crystals, our DFT code and VASP agreed within 0.05 eV on a centre and 1 point on a share nine times in ten, but another choice of orbitals often changes a share by 10 to 60% of itself, and typically moves a centre by 0.1 eV, or by 0.3 for an early metal's d and 0.7 for a metal's p."}, "notes": ["Our DFT code projects the states on free atoms' orbitals, made orthogonal by Löwdin's method, and our own script averages over energy, so counts and shares are approximate.", "A shell's centre is the mean energy of the middle 80% of its filled states, over all its element's atoms, and its marks are the means around their 10% and 90% points. Its count includes its share of the bonds, so a formally empty shell has one too.", "Energies are from the valence-band top, and states are counted down to −17 eV. A shell may have gaps between its marks, so its centre is a mean and needn't be a level. Weight in a distant band can pull a mark far out, and the centre too.", "The shares of the highest filled and the lowest empty state are means over any states that are degenerate with them. Those within 0.3 eV can differ, since a flatter band nearby can outweigh that state.", "The rest of the states lies in shells that aren't named, such as most elements' outer s, or in no orbital, as between the atoms. Most metals' empty p shells aren't projected on, so their neighbours' counts and shares take in part of that weight.", "The empty d shell of Sr is projected on for the shares, and not for the counts.", "The d shell of Sr is wide enough to take in part of the neighbours' states, so its weight in the filled states can be too high.", "These states are calculated without spin–orbit coupling, which would split Se 4p.", "The remaining notes are on the crystal's structure and ground state.", "The gap in r²SCAN+rVV10 is typically 20 to 30% too narrow, by our tests."], "values": {"filled_shells": {"Ge 4s": {"electrons_per_atom": 1.9, "centre_eV": -6.3, "lower_mark_eV": -10.2, "upper_mark_eV": -0.4}, "Ge 4p": {"electrons_per_atom": 2.0, "centre_eV": null, "lower_mark_eV": null, "upper_mark_eV": -0.8}, "Se 4p": {"electrons_per_atom": 5.2, "centre_eV": -1.74, "lower_mark_eV": -3.2, "upper_mark_eV": -0.8}}, "shares_within_0.3_eV_of_the_valence_band_top_percent": {"Se 4p": 53, "Ge 4s": 22, "Ge 4p": 12, "Sr 4d": 11, "the rest": 2}, "shares_within_0.3_eV_of_the_conduction_band_bottom_percent": {"Ge 4p": 56, "Sr 4d": 17, "Se 4p": 10, "Ge 4s": 5, "the rest": 12}, "shares_of_the_highest_filled_state_percent": {"Se 4p": 43, "Ge 4s": 30, "Ge 4p": 14, "Sr 4d": 12, "the rest": 2}, "shares_of_the_lowest_empty_state_percent": {"Ge 4p": 58, "Sr 4d": 17, "Se 4p": 8, "Ge 4s": 6, "the rest": 11}}, "structure": {"cell": {"a": 12.284, "b": 6.188, "c": 6.188}, "sites": [["Sr", "2a", 0, 0.2453, 0], ["Sr", "4b", 0.2499, 0.2488, 0.499], ["Ge", "2a", 0, 0.7816, 0.4642], ["Se", "2a", 0, 0.1922, 0.4971], ["Se", "2a", 0, 0.7484, 0.0538], ["Se", "4b", 0.2456, 0.7493, 0.4976]], "relaxed_in": "r²SCAN+rVV10", "starting_structure": "a calculated one from the Alexandria database"}, "ground_state": {"method": "r²SCAN+rVV10", "program": "our DFT code", "energy_above_hull_meV_per_atom": 49, "magnetic_order": "none"}, "notes_on_the_results": {"notes": ["Part of Ge 4p lies far down, among the s bands, which pull its lower mark down to −10.2 eV, and can pull its centre too, which comes out at −3.11 eV, so neither is given as a value."]}, "run_times": {"this_property": ["Our DFT code, r²SCAN+rVV10 single point with density of states, 2 runs (16 atoms, 48 k-points, 405-point k-mesh for the density of states): 76 to 89 s each on 16 vCPUs (AMD EPYC).", "Of these, the runs added for the analysis of the shells (methods run: r²SCAN+rVV10) used 24 vCPU-minutes.", "Of these, the runs added for the analysis of the band edges (methods run: r²SCAN+rVV10) used 20 vCPU-minutes.", "A calculation may also rest on runs that weren't added for it."]}}